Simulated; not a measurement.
{"formula": "CsScCl4", "space_group": "Pbcn", "property": "spin–orbit splittings at the band edges", "method": {"name": "r²SCAN with spin–orbit coupling", "program": "dft", "known_error": "In our tests on 11 semiconductors with no atom heavier than tellurium, r²SCAN's split-off energies were typically 5% under the measured ones (in Carrier and Wei, arXiv:cond-mat/0403409), while its gaps are usually too narrow, and its spin splittings have had only one test against measurement (Sakano et al., arXiv:1205.3005)."}, "notes": ["The bands, and so the gap, were made self-consistent with spin–orbit coupling, with no atom moved.", "The crystal has an inversion, which with time reversal keeps every level twofold, so no band's spins are split.", "The remaining notes are on the crystal's structure and ground state.", "The gap of a halide in r²SCAN+rVV10 is typically 25 to 35% too narrow, by our tests."], "structure": {"cell": {"a": 7.825, "b": 17.123, "c": 6.396}, "sites": [["Cs", "4c", 0, 0.1652, 0.25], ["Sc", "4c", 0, 0.435, 0.25], ["Cl", "8d", 0.1745, 0.4553, 0.5762], ["Cl", "8d", 0.2031, 0.3388, 0.1371]], "relaxed_in": "r²SCAN+rVV10", "starting_structure": "a guess, made by putting other elements into another crystal's structure, and relaxing or resizing it with learned potentials"}, "values": {"r²SCAN_gap_without_the_coupling_eV": 4.48, "r²SCAN_gap_with_the_coupling_eV": 4.47, "valence_top_at": "Γ", "conduction_bottom_at": "Γ", "valence_spin_splitting_meV": 0, "valence_spin_splitting_coefficient_α_eV_Å": 0, "conduction_spin_splitting_meV": 0, "conduction_spin_splitting_coefficient_α_eV_Å": 0}, "ground_state": {"method": "r²SCAN+rVV10", "program": "dft", "energy_above_hull_meV_per_atom": 62, "magnetic_order": "none"}, "notes_on_the_results": {"notes": ["Without the coupling, neither edge is a threefold level that lies clear of the other bands, so no split-off energy is given."]}, "run_times": {"this_property": ["r²SCAN single point (24 atoms, 12 k-points): 18 s on 4 vCPUs (Intel Xeon).", "r²SCAN single point (24 atoms, 48 k-points): 19 s on 16 vCPUs (Intel Xeon).", "r²SCAN single point with band energies (24 atoms, 12 k-points, bands at 22 k-points): 23 s on 16 vCPUs (Intel Xeon).", "r²SCAN single point with band energies (24 atoms, 12 k-points, bands at 4 k-points): 24 s on 4 vCPUs (Intel Xeon).", "r²SCAN+SOC single point with band energies (24 atoms, 12 k-points, with a search for the band edges over many further k-points): 37 s on 16 vCPUs (Intel Xeon).", "Together these used 24 vCPU-minutes."]}}